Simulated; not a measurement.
{"formula": "Tl3Nd2AcTe6", "space_group": "C2/m", "property": "electric field gradients and quadrupole couplings", "method": {"name": "r²SCAN+rVV10", "program": "our DFT code", "known_error": "In our tests on 74 crystals, 83 quadrupole couplings of various elements lay typically 10% from the measured ones, and within 25% four times in five, though small ones can be far off."}, "notes": ["The gradients are for atoms at rest. Vzz is the tensor's principal value of largest size. A site's number counts its element's sites in the structure's order.", "Spin–orbit coupling is left out, which can move the gradients at and beside Tl and Te. In our tests it moved some heavy elements' by next to nothing, and Bi's in Bi₂Se₃ by over half.", "We haven't compared a gradient at Tl1, Tl2 and Ac with measurement, so the known error doesn't cover it.", "The remaining notes are on the crystal's structure and ground state.", "Nd is calculated as trivalent, with its 4f electrons held in the core, so their moment and levels are left out. Its PAW file is pslibrary's, regenerated with an added f projector that was set by agreement with VASP.", "Without spin–orbit coupling, a narrow gap in r²SCAN+rVV10 of a compound of Sb, Te, Hg or Tl can be too wide as well as too narrow.", "With spin–orbit coupling a gap in r²SCAN+rVV10 is usually too narrow, so it needn't be nearer the real one than the gap without.", "The ground state's values with spin–orbit coupling are our DFT code's without it, plus the changes that VASP finds in r²SCAN, since our DFT code can't add it with our PAW files that hold 4f electrons in the core."], "caution": "Some of these results are doubtful; see the notes after them.", "structure": {"cell": {"a": 7.998, "b": 13.842, "c": 8.483, "beta": 108.3}, "sites": [["Tl", "2a", 0, 0, 0], ["Tl", "4g", 0, 0.3366, 0], ["Nd", "4h", 0, 0.1671, 0.5], ["Ac", "2d", 0, 0.5, 0.5], ["Te", "4i", 0.2294, 0, 0.724], ["Te", "8j", 0.2485, 0.3275, 0.7275]], "relaxed_in": "r²SCAN+rVV10", "starting_structure": "a calculated one from the Alexandria database"}, "values": {"sites": {"Tl1": {"Vzz_1e21_V_per_m2": -4.86, "asymmetry": 0.22}, "Tl2": {"Vzz_1e21_V_per_m2": 2.67, "asymmetry": 0.95}, "Nd": {"Vzz_1e21_V_per_m2": null}, "Ac": {"Vzz_1e21_V_per_m2": 3.4, "asymmetry": 0.47, "Vzz_axis": "at 62° to its shortest bond (to Te)"}, "Te1": {"Vzz_1e21_V_per_m2": 2.84, "asymmetry": 0.68}, "Te2": {"Vzz_1e21_V_per_m2": 2.95, "asymmetry": 0.58}}}, "ground_state": {"method": "r²SCAN+rVV10", "program": "our DFT code", "energy_above_hull_meV_per_atom": 12, "magnetic_order_without_4f_moments": "none"}, "notes_on_the_results": {"notes": ["In 10²¹ V/m², Vzz comes out as +0.4 (asymmetry 0.73) at Nd. That isn't given as a value, since the 4f electrons are frozen as a round shell, which leaves out their own gradient.", "Where the asymmetry is near 1, Vzz's sign and axis say little.", "The remaining notes are on the crystal's structure and ground state.", "The ground state's band edges weren't searched for again with spin–orbit coupling, so its gap with that may be too wide."]}, "run_times": {"this_property": ["Our DFT code, r²SCAN+rVV10 single point with electric field gradients (12 atoms, 100 k-points): 28 s on 16 vCPUs (Intel Xeon)."]}}